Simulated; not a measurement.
{"formula": "Ru2GeAs", "space_group": "Pmc2_1", "property": "band gap", "method": {"name": "HSE06, without phonons or spin–orbit coupling", "program": "dft", "known_error": "In our tests HSE06 closed several narrow gaps, of up to 0.3 eV, and an optical one of 0.75 eV. A zero can also be false where the real crystal has a lower symmetry."}, "values": {"band_gap_eV": 0.0}, "structure": {"cell": {"a": 3.116, "b": 6.486, "c": 5.867}, "sites": [["Ru", "2a", 0, 0.0459, 0], ["Ru", "2b", 0.5, 0.4544, 0.0062], ["Ge", "2a", 0, 0.3099, 0.3036], ["As", "2b", 0.5, 0.1938, 0.6954]], "relaxed_in": "r²SCAN", "starting_structure": "a calculated one from the Open Quantum Materials Database"}, "ground_state": {"method": "r²SCAN", "program": "dft", "energy_above_hull_meV_per_atom": 18, "band_gap_eV": 0.0, "magnetic_order": "none"}, "run_times": {"this_property": ["HSE06 single point with band energies (8 atoms, 162 k-points, bands at 11 k-points): 36 s on 16 vCPUs (AMD EPYC)."]}}